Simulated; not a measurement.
{"formula": "K2Ca2SbP", "space_group": "P4mm", "property": "orbital make-up of the electronic states", "method": {"name": "r²SCAN+rVV10, with Löwdin's projections of the states", "program": "our DFT code", "known_error": "In our tests on 61 crystals, our DFT code and VASP agreed within 0.05 eV on a centre and 1 point on a share nine times in ten, but another choice of orbitals often changes a share by 10 to 60% of itself, and typically moves a centre by 0.1 eV, or by 0.3 for an early metal's d and 0.7 for a metal's p."}, "notes": ["Our DFT code projects the states on free atoms' orbitals, made orthogonal by Löwdin's method, and our own script averages over energy, so counts and shares are approximate.", "A shell's centre is the mean energy of the middle 80% of its filled states, over all its element's atoms, and its marks are the means around their 10% and 90% points. Its count includes its share of the bonds, so a formally empty shell has one too.", "Energies are from the valence-band top, and states are counted down to −17 eV. A shell may have gaps between its marks, so its centre is a mean and needn't be a level. Weight in a distant band can pull a mark far out, and the centre too.", "The shares of the highest filled and the lowest empty state are means over any states that are degenerate with them. Those within 0.3 eV can differ, since a flatter band nearby can outweigh that state.", "The empty d shell of Ca is projected on for the shares, and not for the counts.", "The d shell of Ca is wide enough to take in part of the neighbours' states, so its weight in the filled states can be too high.", "These states are calculated without spin–orbit coupling, which would split Sb 5p.", "The remaining notes are on the crystal's structure and ground state.", "The gap in r²SCAN+rVV10 is typically 20 to 30% too narrow, by our tests.", "With spin–orbit coupling a gap in r²SCAN+rVV10 is usually too narrow, so it needn't be nearer the real one than the gap without."], "caution": "Some of these results are doubtful; see the notes after them.", "structure": {"cell": {"a": 5.129, "c": 7.873}, "sites": [["K", "1a", 0, 0, 0], ["K", "1b", 0.5, 0.5, 0.2555], ["Ca", "2c", 0.5, 0, 0.6507], ["Sb", "1a", 0, 0, 0.4274], ["P", "1b", 0.5, 0.5, 0.8222]], "relaxed_in": "r²SCAN+rVV10", "starting_structure": "a calculated one from the Open Quantum Materials Database"}, "values": {"filled_shells": {"K 3p": {"electrons_per_atom": 6.0, "centre_eV": -14.34, "lower_mark_eV": -14.6, "upper_mark_eV": -14.1}, "Sb 5s": {"electrons_per_atom": 1.8, "centre_eV": -7.48, "lower_mark_eV": -7.6, "upper_mark_eV": -7.1}, "Sb 5p": {"electrons_per_atom": 4.9, "centre_eV": -0.52, "lower_mark_eV": -1.5, "upper_mark_eV": -0.1}, "P 3p": {"electrons_per_atom": 4.9, "centre_eV": -0.69, "lower_mark_eV": -1.5, "upper_mark_eV": -0.2}}, "shares_within_0.3_eV_of_the_valence_band_top_percent": {"Sb 5p": 54, "P 3p": 26, "Ca 3d": 15, "the rest": 4}, "shares_within_0.3_eV_of_the_conduction_band_bottom_percent": {"Ca 3d": 52, "Sb 5s": 2, "P 3p": 1, "Sb 5p": 1, "the rest": 43}, "shares_of_the_highest_filled_state_percent": {"Sb 5p": 78, "Ca 3d": 20, "the rest": 2}, "shares_of_the_lowest_empty_state_percent": {"Ca 3d": 54, "the rest": 46}}, "ground_state": {"method": "r²SCAN+rVV10", "program": "our DFT code", "energy_above_hull_meV_per_atom": 31, "magnetic_order": "none"}, "notes_on_the_results": {"notes": ["The highest energy at which K 3p holds most of the states is −14.09 eV, and the next band begins 5.65 eV above that.", "The rest of the states lies in shells that aren't named, such as most elements' outer s, or in no orbital, as between the atoms. At the conduction-band bottom it is so large that the named shells are a poor description. Most metals' empty p shells aren't projected on, so their neighbours' counts and shares take in part of that weight."]}, "run_times": {"this_property": ["Our DFT code, r²SCAN+rVV10 single point with density of states, 2 runs (6 atoms, 100 k-points, 847-point k-mesh for the density of states): 16 to 20 s each on 16 vCPUs (Intel Xeon).", "Of these, the runs added for the analysis of the shells (methods run: r²SCAN+rVV10) used 5.3 vCPU-minutes.", "Of these, the runs added for the analysis of the band edges (methods run: r²SCAN+rVV10) used 4.3 vCPU-minutes.", "A calculation may also rest on runs that weren't added for it."]}}